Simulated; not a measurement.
{"formula": "FeVO4", "space_group": "I-4", "property": "magnetic ground state among collinear orders", "method": {"name": "r²SCAN+U (U = 2.5 eV on Fe and 1 eV on V)", "program": "dft", "known_error": "On oxides and halides with a U in our tests, it told rightly whether a magnet has a net moment or is an antiferromagnet in 158 of 184, missed measured ordered moments by 0.3 μB on average, and gave an order to 10 of 11 that really have none. Its competing phases and elements may have used any of our builds. Put on one zero, their energies agreed within 0.13 meV per atom in nine of ten, but about one magnetic run in fifty ended in another state."}, "notes": ["The moments are spins alone, and a site's is that within a sphere whose radius is about 0.4 of its atom's shortest bond.", "In our tests on oxides, the gap in r²SCAN with a U missed measured ones by 0.5 eV on average, and was about as often too wide as too narrow."], "caution": "Some of these results are doubtful; see the notes after them.", "values": {"magnetic_order": "antiferromagnetic", "kind_of_order_is_decided_in_this_method": true, "net_moment_μB_per_formula_unit": 0.0, "site_moments_μB": {"Fe": [3.78, -3.78], "O": [0.1, -0.1]}, "list_of_orders": [{"order": "the ground state's order (spins opposed in none of the Fe–Fe pairs at 5.65 Å and all at 5.72 Å)", "energy_meV_per_magnetic_atom": -19.5}, {"order": "spins opposed in all of the Fe–Fe pairs at 5.65 Å and half at 5.72 Å", "energy_meV_per_magnetic_atom": -18.8}, {"order": "spins opposed in half of the Fe–Fe pairs at 5.65 Å and half at 5.72 Å", "energy_meV_per_magnetic_atom": -14.3}, {"order": "parallel spins", "energy_meV_per_magnetic_atom": 0}]}, "structure": {"cell": {"a": 5.646, "c": 8.186}, "sites": [["Fe", "2a", 0, 0, 0], ["V", "2c", 0, 0.5, 0.25], ["O", "8g", 0.0645, 0.2615, 0.1302]], "relaxed_in": "r²SCAN+U (U = 2.5 eV on Fe and 1 eV on V)", "starting_structure": "a calculated one from the Alexandria database"}, "ground_state": {"method": "r²SCAN+U", "program": "dft", "energy_above_hull_meV_per_atom": 60}, "notes_on_the_results": {"notes": ["By their coarse meshes of k-points, the list's energies can be several meV off.", "Another structure of this formula, a measured one (COD 1525160) in space group P-1, lies 60 meV per atom below the crystal.", "Spins are parallel out to 5.65 Å, and opposed in all of the Fe–Fe pairs at 5.72 Å and in none at 7.98 Å. The spins form alternating (001) layers, 4.1 Å apart.", "This is the lowest state found from five collinear starts. The list's distances and energies, per Fe, are from rougher runs with fewer k-points, on the structure relaxed from parallel spins. With the full k-points, and relaxed only where that promised a gain, this state lies 19.4 meV per Fe below parallel spins. Relaxing this order promised next to no gain, so its structure is the one to which the parallel start relaxed. The list leaves out the state without moments, which lies at +3964."]}}